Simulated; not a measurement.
{"formula": "Bi2TeO6", "space_group": "Cmce", "property": "vacancy", "of": {"defect": "Te vacancy", "charge": 0}, "method": {"name": "r²SCAN supercell, relaxed in a fixed cell", "program": "dft", "known_error": "In 25 pure metals the vacancy's energy was 0.3 eV from the measured one on average and up to 1.1 eV off, and five vacancies other than O's in compounds with a gap were 0.2 to 1.1 eV too low; no alloy or metallic compound was checked, and of magnetic compounds only two oxides, whose O vacancies were 0.3 and 0.9 eV too high."}, "notes": ["Those differ slightly, which adds to the error of any difference between the runs, and can by itself fail a check.", "Only the neutral defect was calculated, though in a crystal with a gap a charged one may cost less.", "The values leave out spin–orbit coupling.", "The remaining notes are on the crystal's structure and ground state.", "A real form can lie above another if it is made at high pressure or temperature. DFT can also misrank two forms, as r²SCAN puts rutile above anatase, and hcp Co above bcc."], "values": {"formation_energy_with_its_atom_put_in_its_element_eV": null, "element_as": null, "change_of_net_moment_muB": null}, "structure": {"cell": {"a": 5.387, "b": 16.665, "c": 5.386}, "sites": [["Bi", "8f", 0, 0.1729, 0.4869], ["Te", "4a", 0, 0, 0], ["O", "8e", 0.25, 0.2483, 0.25], ["O", "8e", 0.25, 0.4721, 0.25], ["O", "8f", 0, 0.1094, 0.0778]], "relaxed_in": "r²SCAN", "starting_structure": "a calculated one from the Materials Project"}, "ground_state": {"method": "r²SCAN", "program": "dft", "energy_above_hull_meV_per_atom": 8, "magnetic_order": "none"}, "notes_on_the_results": {"notes": ["Its energy isn't settled. Of the 29 atoms over 5.3 Å away, it moves 2 by more than the 0.5 Å that is allowed. The largest such move is O's 0.54 Å, so the supercell may be too small for it, or the crystal unstable. The crystal itself has a lower form, into which the defect lets it relax. With the atom put back, the supercell of 72 atoms relaxes to 6 meV per atom under the crystal, or 0.44 eV in all. There O has moved furthest, by 0.40 Å, and to within 0.1 Å the space group is P2_1/c. In a supercell of 72 atoms that repeats every 10.3 Å, the calculation gave 8.15 eV for the vacancy, against trigonal Te (space group P3_121). The vacancy is set against the supercell relaxed without it, which lies 0.44 eV under the undistorted crystal. The cell's net moment changed by 2.00 μB. A lone vacancy's energy in this crystal may be very different, so nothing here counts as a value. A learned potential (PET-OMat) finds the crystal itself ready to distort, as DFT does, so DFT started from the undistorted crystal. There was no general search for other minima, and one may be lower. Six further starting structures for DFT had a new bond or two between the vacancy's anions. One of those gave the lowest form. Its lead over the other forms may include the crystal's own gain.", "The remaining notes are on the crystal's structure and ground state.", "The crystal lies 8 meV per atom above another structure of this formula, one from our own calculations in space group P2_1/c.", "Without spin–orbit coupling, a wide gap in r²SCAN of an oxide of Bi is typically within about 10% of the measured edge of absorption."]}, "run_times": {"this_property": ["The learned potential PET-OMat, relaxations of a supercell with a vacancy (71 atoms, 1 defect position): 61 s on 16 vCPUs (Intel Xeon).", "r²SCAN relaxation in a fixed cell, 14 runs (9 k-points): from 29 s (72 atoms, 6 steps) to 3.5 min (71 atoms, spin-polarised, 15 steps) on 16 vCPUs (AMD EPYC), summing to 30 min.", "r²SCAN single point, 20 runs: from 30 s to 88 s (both of those: 71 atoms, 9 k-points, spin-polarised) on 16 vCPUs (AMD EPYC), summing to 18 min.", "r²SCAN single point, 2 runs (18 atoms): 10 s (36 k-points) and 19 s (108 k-points) on 4 vCPUs (AMD EPYC).", "r²SCAN single point, 2 runs (71 atoms, 9 k-points, spin-polarised): 2.0 to 3.1 min each on 16 vCPUs (AMD EPYC).", "Together these used 14 vCPU-hours.", "Its runs, timed or not, include those on the perfect crystal, but not any shared ones behind its element's energy."]}}